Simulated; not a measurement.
{"formula": "BaCuBSe3", "space_group": "C2/m", "property": "lattice thermal conductivity", "of": {"temperature_K": 300}, "method": {"name": "harmonic phonons by finite displacements in r²SCAN+rVV10", "program": "Our DFT code for the forces and phonopy 4.13 for the interpolation, with our own scripts for the force constants and sums", "known_error": "In our tests of r²SCAN, 11 of 136 crystals with a measured structure had an imaginary mode, and in 7 crystals whose lowest mode was at 20i to 73i cm⁻¹, VASP's lay within 9 cm⁻¹ of it."}, "notes": ["Wavevectors q are in the reciprocal axes of the conventional cell.", "The remaining notes are on the crystal's structure and ground state.", "r²SCAN+rVV10 puts Cu's and Ag's filled d levels too high, so such a compound's gap is typically 0.6 to 1.1 eV too narrow, and can close."], "structure": {"cell": {"a": 11.846, "b": 6.871, "c": 8.012, "beta": 116.93}, "sites": [["Ba", "4i", 0.2052, 0, 0.7241], ["Cu", "4g", 0, 0.1913, 0], ["B", "4i", 0.4546, 0, 0.2543], ["Se", "4i", 0.2742, 0, 0.1712], ["Se", "8j", 0.053, 0.255, 0.3061]], "relaxed_in": "r²SCAN+rVV10", "starting_structure": "a calculated one from the Alexandria database"}, "values": {"conductivity_W_per_m_K": null}, "ground_state": {"method": "r²SCAN+rVV10", "program": "our DFT code", "energy_above_hull_meV_per_atom": 83, "magnetic_order": "none"}, "notes_on_the_results": {"notes": ["No conductivity was calculated, since the Boltzmann equation needs every phonon to be real.", "There are imaginary modes at 2 of the 6 wavevectors that were calculated. The lowest calculated mode is 19i cm⁻¹ at q = (0, 0, 1/2). It has 37% of its kinetic energy on Cu, 35% on Se and 26% on Ba. Cu moves furthest. So the crystal would probably distort at 0 K, unless zero-point motion prevents it. Heat can make such a structure stable, which harmonic phonons can't show."]}, "run_times": {"this_property": ["Our DFT code, r²SCAN+rVV10 single point, 92 runs: from 9 s (12 atoms, 192 k-points) to 2.5 min (24 atoms, 96 k-points) on 16 vCPUs, summing to 88 min.", "Our DFT code, r²SCAN DFPT permittivity and Born charges with their ground state (12 atoms, 80 k-points, 336-point k-mesh for the density and further k-points of its own for the field's response): 2.8 min on 16 vCPUs (Intel Xeon).", "phonopy, phonon spectrum and thermal properties from given force constants (12 atoms): 3 s on 4 vCPUs (AMD EPYC).", "phonopy, phonon density of states from given force constants (12 atoms): 2 s on 4 vCPUs (AMD EPYC).", "Together these used 24 vCPU-hours."]}}